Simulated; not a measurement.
{"formula": "Y2Ni2Al3", "space_group": "C2/m", "property": "Bader charges", "method": {"name": "r²SCAN, with Bader's analysis of the density", "program": "our DFT code", "known_error": "In our tests on over 100 crystals, our DFT code's and VASP's mean charges of an element differed by 0.01 e in the median, and by about 0.3 e at most, in perchlorates, where our DFT code's match a calculation with all the electrons."}, "notes": ["Sites are numbered by element in the order of the structure's list, and are given only where an element's atoms differ by 0.05 e or more.", "A Bader charge is not an oxidation state: in a salt it's usually smaller, and in an alloy it also counts how the atoms share the space.", "Our own script averages the atoms' charges, and gives any maximum of the density on a bond between two like atoms of a non-metal or metalloid to those atoms.", "Electrons between the atoms, as in an electride, count as an atom's unless the density has a maximum there."], "caution": "The crystal's structure or ground state is in some doubt; see the notes after the results.", "values": {"mean_charges_e": {"Y": 1.54, "Ni": -2.6, "Al": 0.71}, "charges_of_unlike_sites_e": {"Al1": 0.85, "Al2": 0.64}, "mean_basin_volumes_Å3": {"Y": 16.4, "Ni": 25.2, "Al": 14.1}}, "structure": {"cell": {"a": 10.239, "b": 4.027, "c": 6.876, "beta": 117.53}, "sites": [["Y", "4i", 0.3605, 0, 0.2228], ["Ni", "4i", 0.3672, 0, 0.7933], ["Al", "2a", 0, 0, 0], ["Al", "4i", 0.1461, 0, 0.4388]], "relaxed_in": "r²SCAN", "starting_structure": "a calculated one from the Alexandria database"}, "ground_state": {"method": "r²SCAN", "program": "our DFT code", "energy_above_hull_meV_per_atom": 34, "magnetic_order": "ferromagnetic", "kind_of_order_is_decided_in_this_method": false}, "notes_on_the_results": {"notes": ["The remaining notes are on the crystal's structure and ground state.", "The magnetic order is undecided, since the lowest states are too close to rank with confidence. DFT often gives a metal weak moments that the real one lacks, so this one's may not be real."]}, "run_times": {"this_property": ["Our DFT code, r²SCAN single point with Bader charges (7 atoms, 720 k-points, spin-polarised): 39 s on 16 vCPUs (AMD EPYC)."]}}